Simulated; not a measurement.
{"formula": "Ho3Au3Sb4", "space_group": "I-43d", "property": "band gap", "method": {"name": "HSE06, without phonons or spin–orbit coupling, but for the values that name the coupling", "program": "our DFT code", "known_error": "In our tests on six semiconductors with 4f electrons in the core, HSE06's gap was narrower than the measured one, mostly an edge of absorption, by 0.35 eV on average and by up to 0.6."}, "notes": ["HSE06's band edges were sought on its k-mesh, at points where the ground state's bands lie at or near their edges, and where its own levels pointed to a narrower gap. So a place that symmetry doesn't fix is usually taken from those bands, and is only rough.", "Real 4f levels can lie within the gap, and absorb light below it.", "Coordinates of k are in the reciprocal axes of the conventional cell.", "The remaining notes are on the crystal's structure and ground state.", "Ho is calculated as trivalent, with its 4f electrons held in the core, so their moment and levels are left out. Its PAW file is pslibrary's, regenerated with an added f projector that was set by agreement with VASP.", "The ground state's values with spin–orbit coupling are our DFT code's without it, plus the changes that VASP finds in r²SCAN, since our DFT code can't add it with our PAW files that hold 4f electrons in the core."], "structure": {"cell": {"a": 9.854}, "sites": [["Ho", "12a", 0.375, 0, 0.25], ["Au", "12b", 0.875, 0, 0.25], ["Sb", "16c", 0.0878, 0.0878, 0.0878]], "relaxed_in": "r²SCAN", "starting_structure": "a calculated one from the Materials Project"}, "values": {"band_gap_eV": 0.96, "gap_type": "indirect", "valence_top_at": "near k = (0.29, 0.29, 0)", "conduction_bottom_at": "Γ", "least_direct_gap_eV": 1.14, "least_direct_gap_at": "Γ", "band_gap_with_spin_orbit_eV": 0.87, "least_direct_gap_with_spin_orbit_eV": 1.02}, "ground_state": {"method": "r²SCAN", "program": "our DFT code", "energy_above_hull_meV_per_atom": 0, "band_gap_eV": 0.78, "band_gap_with_spin_orbit_eV": 0.69, "magnetic_order_without_4f_moments": "none"}, "notes_on_the_results": {"notes": ["At their nearest, the two edges' k-points lie 0.26 Å⁻¹ apart.", "The gap with spin–orbit coupling is HSE06's, less the 0.09 eV that the coupling takes from the gap in VASP's r²SCAN on this structure. That is only an estimate. The least direct gap with it is estimated in the same way. The coupling can't be added in our DFT code, since our PAW files with 4f electrons in the core are only scalar-relativistic."]}, "run_times": {"this_property": ["Our DFT code, HSE06 single point with band energies (20 atoms, 32 k-points, bands at 1 k-point): 1.8 min on 16 vCPUs (AMD EPYC)."]}}